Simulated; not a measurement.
{"subject": "A step of wet etching: the Ge–O bond of GeF₃–OSi(OH)₃, attacked in water by F⁻, with 3 further water molecules", "context": "The cluster is a free molecule that stands for one site of a silicate of Ge, with no lattice to hold it. The etchant is met in ammonium fluoride and buffered HF. Clusters and etchants are crossed systematically, so this needn't be a workable etch, and one step's rate isn't a film's etch rate.", "cluster_smiles": "O[Si](O)(O)[O:2][Ge:1]([F])([F])[F]", "etchant_smiles": "[F-:3]", "numbered_atoms": "1 is the centre, 2 leaves it, and 3 or an atom like it attacks. Protons on N, O, S and halogens are free to move, so the names are of the starting forms.", "total_charge": -1, "method": {"search": "A learned potential (OrbMol-v2), with a correction for the solvent that we fitted to DFT, searched at random for the complexes, intermediates and saddles, with protons passing directly or by way of the other molecules. It kept only paths on which the named etchant breaks the named bond, though a water may bind the centre too, and which leave the cluster's other bonds whole. So an attack by another of the molecules, on another bond or on a capping group may be faster. Most of that search ran on a quicker network that we taught to copy the potential, which then refined the lowest. All structures are closed shells, so no path by way of radicals, or of the solid's own electrons and holes, was searched.", "structures_and_vibrations": "B3LYP-D4 in PySCF, in a C-PCM continuum of water with SMD's radii (but at least 2 Å for metals), then converged the lowest candidates, followed each saddle downhill to both its ends by relaxations in short steps, and gave the vibrations, by differences of its forces. Its basis is def2-SVP on H to F, and def2-TZVP on heavier atoms without the main groups' f functions, with diffuse functions on N, chalcogens and halogens. Every structure, vibration and energy here is from DFT or beyond. ", "energies": "Final energies are single points by PySCF, in the def2-TZVPD basis with density fitting, in SMD's continuum of water at 25 °C, with SMD18's radii for Br and I and at least 2 Å for each metal. Elements past Kr have def2's scalar-relativistic core potentials, and there is no other relativity, no spin–orbit coupling and no counterpoise correction. The second continuum is C-PCM, with 1.2 times the van der Waals radii (1.32 Å for H, and at least 2.4 Å for metals) and no surface tensions. The values in a vacuum are on the same structures. There most ions with two or more negative charges don't bind their last electrons, which only the basis holds in. CCSD(T) is a composite estimate of its basis limit in a vacuum, with ωB97M-V's solvation energy added: Hartree–Fock in quadruple zeta, MP2's correlation extrapolated from triple and quadruple zeta (both by PySCF), and Psi4's DLPNO-CCSD(T) less its local MP2 in triple zeta, with its normal cut-offs, but for a tight one on pairs and looser ones on triples. The bases are jun-cc-pV(n+d)Z for H, B to F and Al to Cl, cc-pwCVnZ for the d block, and aug-cc-pwCVnZ less its highest diffuse shell for the heavier p block, with core potentials from Cu on. The d block's outer cores and the heavier p block's d shells are correlated, and other cores are frozen. On 14 small reactions of ours, the local approximation was 0.014 eV (0.6% of their mean size) from canonical CCSD(T) on average, and at most 0.04 eV (3%), and bound every complex a little too weakly.", "charges_and_bond_orders": "Charges, Wiberg's bond orders (both in intrinsic atomic orbitals) and frontier levels are ωB97M-V's in SMD. Atoms are numbered by their lines in that point's own structure, and angles are in degrees.", "free_energies": "A free energy adds to each method's energy the zero-point and thermal terms of a rigid rotor and harmonic oscillator, with Grimme's free-rotor entropy for soft modes, at 1 mol/L. Each state is the lowest arrangement that was found for it, with no symmetry number or entropy of conformers, so values are for one bond. Changes of conformer and of hydrogen bonds, the moves of protons away from an intermediate's centre or within the reactants' and products' complexes, and a metal's uptake of water are all taken to be fast.", "barriers_and_rates": "The barrier is the largest rise in free energy along the path, from the separate reactants, their complex, or any intermediate that is reached before that rise's top. B3LYP-D4, with estimated thermal terms, judges which minima off the path are so reached. But where such a minimum seemed deep enough to raise the barrier, and its way in lay within about 30 kJ/mol of that top, ωB97M-V at 25 °C settles it for all methods. Every method's barrier is along the path that is lowest by ωB97M-V, which needn't be its own lowest. Rates are Eyring's, with no tunnelling or recrossing. The continuum is that of pure water at 25 °C at every temperature, which is a rough stand-in for a hot or concentrated bath, and its own entropy is counted in the energy. Bringing molecules together costs a gas's entropy here, so a barrier from the separate reactants probably grows too fast with temperature, by roughly 15 kJ/mol in 100 K, and these rates give no reliable activation energy."}, "known_errors": "These calculations missed their check against measurements, in every method. On 31 measured rates of molecules in water, ωB97M-V's barriers are 13 kJ/mol (17%) off on average, which is over a hundredfold in rate. It orders 49 of 53 clearly different pairs of molecules' rates rightly, but its differences are about as far off as the measured ones are large. Against 19 etch rates of Si, Ge and their compounds, each taken as one site's barrier, it's 27 kJ/mol (30%) off, and orders only 16 of 21 clear pairs rightly, so it doesn't predict selectivities. Its 22 activation energies are 30 kJ/mol (51%) too low on average. No molecule tested an oxidation, fluoride's attack on Si, or any bond of Si or Ge but Si–O, and nothing tested HfO₂, ZrO₂, a low-k film or any III–V compound but AlN. In our own tests, three new searches in place of the one, with an earlier and less thorough way of following them up, moved 102 barriers by 4 kJ/mol (6%) on average, 13 of them by over 10, and by at most 26. Converging and vibrating the structures again in a triple-zeta basis on every atom moved 21 smaller cases' barriers by 1.2 kJ/mol (1.4%) on average, and by at most 4. The forces leave out the grid's response. Adding it, on a finer grid, moved 34 structures' free energies by 0.3 kJ/mol on average (0.4% of a typical barrier), and by at most 3.", "separate_reactants": {"about": "The zero of every level is the cluster alone at 1 mol/L, and the etchant together with its waters at 1 mol/L, each in the continuum.", "cluster": {"centre": "Ge6", "centre's_charge": 2.02, "centre's_neighbours": [{"atoms": "Ge6–O5", "group": "O(Si), which leaves", "length_ang": 1.718, "bond_order": 0.82, "charge": -0.96, "hydrogen_bonds_accepted": 0}, {"atoms": "Ge6–F7", "group": "F", "length_ang": 1.729, "bond_order": 0.68, "charge": -0.54, "hydrogen_bonds_accepted": 0, "angle_from_the_leaving_atom": 113}, {"atoms": "Ge6–F8", "group": "F", "length_ang": 1.729, "bond_order": 0.68, "charge": -0.54, "hydrogen_bonds_accepted": 0, "angle_from_the_leaving_atom": 113}, {"atoms": "Ge6–F9", "group": "F", "length_ang": 1.726, "bond_order": 0.69, "charge": -0.54, "hydrogen_bonds_accepted": 0, "angle_from_the_leaving_atom": 110}], "highest_filled_eV": -11.735, "lowest_empty_eV": 0.111}, "etchant_with_its_waters": {"molecules": "F⁻ + 3 H₂O", "highest_filled_eV": -11.043, "imaginary_modes_counted_as_real_per_cm": ["44i"]}}, "mechanism": "associative: the centre takes a new group, and the bond breaks afterwards", "lowest_path_found": [{"point": "the reactants' complex", "molecules": "GeSiH₃O₄F₃ + F⁻ + 3 H₂O", "free_energy_at_25_C_kJ_per_mol": {"ωB97M-V": 12.8, "PBE0-D3(BJ)": 7.2, "r²SCAN-D4": 1.1, "LC-ωPBE-D3(BJ)": 17.3, "ωB97M-V in C-PCM": 11.3}, "energy_without_thermal_terms_by_ωB97M-V_kJ_per_mol": -68.7, "centre": "Ge6", "centre's_charge": 2.01, "centre's_neighbours": [{"atoms": "Ge6–O5", "group": "O(Si), which leaves", "length_ang": 1.71, "bond_order": 0.85, "charge": -0.96, "hydrogen_bonds_accepted": 0}, {"atoms": "Ge6–F7", "group": "F", "length_ang": 1.735, "bond_order": 0.67, "charge": -0.53, "hydrogen_bonds_accepted": 0, "angle_from_the_leaving_atom": 115}, {"atoms": "Ge6–F8", "group": "F", "length_ang": 1.727, "bond_order": 0.68, "charge": -0.54, "hydrogen_bonds_accepted": 0, "angle_from_the_leaving_atom": 111}, {"atoms": "Ge6–F9", "group": "F", "length_ang": 1.731, "bond_order": 0.68, "charge": -0.54, "hydrogen_bonds_accepted": 0, "angle_from_the_leaving_atom": 113}]}, {"point": "held point 1", "what": "No lower saddle was found for this part, in which Ge6–F10 forms. In its place this is the structure relaxed with Ge6–F10 held apart, from which DFT falls to the bonded side when it's let go.", "force_left_on_that_bond_eV_per_ang": 0.05, "free_energy_at_25_C_kJ_per_mol": {"ωB97M-V": 8.9, "PBE0-D3(BJ)": 5.1, "r²SCAN-D4": -1.1, "LC-ωPBE-D3(BJ)": 12.3, "ωB97M-V in C-PCM": 3.8}, "energy_without_thermal_terms_by_ωB97M-V_kJ_per_mol": -62.7, "note": "By ωB97M-V, with the thermal terms, it lies under a neighbouring minimum, and so is no barrier from that side.", "centre": "Ge6", "centre's_charge": 2.0, "centre's_neighbours": [{"atoms": "Ge6–O5", "group": "O(Si), which leaves", "length_ang": 1.713, "bond_order": 0.85, "charge": -0.96, "hydrogen_bonds_accepted": 0}, {"atoms": "Ge6–F7", "group": "F", "length_ang": 1.732, "bond_order": 0.68, "charge": -0.54, "hydrogen_bonds_accepted": 0, "angle_from_the_leaving_atom": 110}, {"atoms": "Ge6–F8", "group": "F", "length_ang": 1.728, "bond_order": 0.68, "charge": -0.54, "hydrogen_bonds_accepted": 0, "angle_from_the_leaving_atom": 113}, {"atoms": "Ge6–F9", "group": "F", "length_ang": 1.731, "bond_order": 0.67, "charge": -0.54, "hydrogen_bonds_accepted": 0, "angle_from_the_leaving_atom": 115}, {"atoms": "Ge6–F10", "group": "F", "length_ang": 3.368, "bond_order": 0, "charge": -0.67, "hydrogen_bonds_accepted": 3, "angle_from_the_leaving_atom": 75}], "other_imaginary_modes_counted_as_real_per_cm": ["14i"]}, {"point": "intermediate 1", "what": "an adduct", "molecules": "GeSiH₃O₄F₄⁻ + 3 H₂O", "free_energy_at_25_C_kJ_per_mol": {"ωB97M-V": -78.6, "PBE0-D3(BJ)": -73.8, "r²SCAN-D4": -86.2, "LC-ωPBE-D3(BJ)": -68.1, "ωB97M-V in C-PCM": -88.8}, "energy_without_thermal_terms_by_ωB97M-V_kJ_per_mol": -160.9, "centre": "Ge6", "centre's_charge": 1.92, "centre's_neighbours": [{"atoms": "Ge6–O5", "group": "O(Si), which leaves", "length_ang": 1.766, "bond_order": 0.72, "charge": -0.99, "hydrogen_bonds_accepted": 0}, {"atoms": "Ge6–F7", "group": "F", "length_ang": 1.833, "bond_order": 0.51, "charge": -0.6, "hydrogen_bonds_accepted": 1, "angle_from_the_leaving_atom": 91}, {"atoms": "Ge6–F8", "group": "F", "length_ang": 1.767, "bond_order": 0.62, "charge": -0.58, "hydrogen_bonds_accepted": 0, "angle_from_the_leaving_atom": 119}, {"atoms": "Ge6–F9", "group": "F", "length_ang": 1.781, "bond_order": 0.59, "charge": -0.57, "hydrogen_bonds_accepted": 1, "angle_from_the_leaving_atom": 122}, {"atoms": "Ge6–F10", "group": "F", "length_ang": 1.817, "bond_order": 0.54, "charge": -0.61, "hydrogen_bonds_accepted": 0, "angle_from_the_leaving_atom": 94}]}, {"point": "saddle 1", "what": "Between the two ends of its descents, Ge6–O12 forms.", "unstable_mode_per_cm": "81i", "that_mode_mostly_changes": ["Ge6–O12"], "free_energy_at_25_C_kJ_per_mol": {"ωB97M-V": -60.6, "PBE0-D3(BJ)": -51.1, "r²SCAN-D4": -65.7, "LC-ωPBE-D3(BJ)": -47.7, "ωB97M-V in C-PCM": -72.7}, "energy_without_thermal_terms_by_ωB97M-V_kJ_per_mol": -143.1, "centre": "Ge6", "centre's_charge": 1.9, "centre's_neighbours": [{"atoms": "Ge6–O5", "group": "O(Si), which leaves", "length_ang": 1.778, "bond_order": 0.71, "charge": -0.98, "hydrogen_bonds_accepted": 0}, {"atoms": "Ge6–F7", "group": "F", "length_ang": 1.826, "bond_order": 0.52, "charge": -0.59, "hydrogen_bonds_accepted": 1, "angle_from_the_leaving_atom": 89}, {"atoms": "Ge6–F8", "group": "F", "length_ang": 1.766, "bond_order": 0.6, "charge": -0.59, "hydrogen_bonds_accepted": 0, "angle_from_the_leaving_atom": 110}, {"atoms": "Ge6–F9", "group": "F", "length_ang": 1.828, "bond_order": 0.52, "charge": -0.61, "hydrogen_bonds_accepted": 1, "angle_from_the_leaving_atom": 92}, {"atoms": "Ge6–F10", "group": "F", "length_ang": 1.777, "bond_order": 0.6, "charge": -0.58, "hydrogen_bonds_accepted": 0, "angle_from_the_leaving_atom": 143}, {"atoms": "Ge6–O12", "group": "OH₂", "length_ang": 3.149, "bond_order": 0.05, "charge": -0.81, "hydrogen_bonds_accepted": 0, "angle_from_the_leaving_atom": 72}]}, {"point": "intermediate 2", "what": "an adduct", "molecules": "GeSiH₅O₅F₄⁻ + 2 H₂O", "free_energy_at_25_C_kJ_per_mol": {"ωB97M-V": -92.8, "PBE0-D3(BJ)": -81.7, "r²SCAN-D4": -101.5, "LC-ωPBE-D3(BJ)": -80.0, "ωB97M-V in C-PCM": -100.3}, "energy_without_thermal_terms_by_ωB97M-V_kJ_per_mol": -185.7, "centre": "Ge6", "centre's_charge": 1.85, "centre's_neighbours": [{"atoms": "Ge6–O5", "group": "O(Si), which leaves", "length_ang": 1.824, "bond_order": 0.61, "charge": -1.01, "hydrogen_bonds_accepted": 0}, {"atoms": "Ge6–F7", "group": "F", "length_ang": 1.808, "bond_order": 0.54, "charge": -0.62, "hydrogen_bonds_accepted": 0, "angle_from_the_leaving_atom": 95}, {"atoms": "Ge6–F8", "group": "F", "length_ang": 1.82, "bond_order": 0.53, "charge": -0.62, "hydrogen_bonds_accepted": 0, "angle_from_the_leaving_atom": 173}, {"atoms": "Ge6–F9", "group": "F", "length_ang": 1.844, "bond_order": 0.49, "charge": -0.61, "hydrogen_bonds_accepted": 1, "angle_from_the_leaving_atom": 93}, {"atoms": "Ge6–F10", "group": "F", "length_ang": 1.841, "bond_order": 0.49, "charge": -0.6, "hydrogen_bonds_accepted": 1, "angle_from_the_leaving_atom": 90}, {"atoms": "Ge6–O13", "group": "OH₂", "length_ang": 2.021, "bond_order": 0.39, "charge": -0.69, "hydrogen_bonds_accepted": 0, "angle_from_the_leaving_atom": 89}]}, {"point": "saddle 2", "what": "Between the two ends of its descents, H20 moves from O11 to O5 and H22 moves from O12 to O11.", "unstable_mode_per_cm": "446i", "that_mode_mostly_changes": ["O5–H20", "O11–H20"], "free_energy_at_25_C_kJ_per_mol": {"ωB97M-V": -57.8, "PBE0-D3(BJ)": -51.1, "r²SCAN-D4": -76.0, "LC-ωPBE-D3(BJ)": -48.1, "ωB97M-V in C-PCM": -63.9}, "energy_without_thermal_terms_by_ωB97M-V_kJ_per_mol": -141.8, "centre": "Ge6", "centre's_charge": 1.83, "centre's_neighbours": [{"atoms": "Ge6–O5", "group": "O(Si), which leaves", "length_ang": 1.958, "bond_order": 0.45, "charge": -0.93, "hydrogen_bonds_accepted": 1}, {"atoms": "Ge6–F7", "group": "F", "length_ang": 1.827, "bond_order": 0.52, "charge": -0.63, "hydrogen_bonds_accepted": 0, "angle_from_the_leaving_atom": 90}, {"atoms": "Ge6–F8", "group": "F", "length_ang": 1.824, "bond_order": 0.53, "charge": -0.63, "hydrogen_bonds_accepted": 0, "angle_from_the_leaving_atom": 176}, {"atoms": "Ge6–F9", "group": "F", "length_ang": 1.847, "bond_order": 0.48, "charge": -0.6, "hydrogen_bonds_accepted": 1, "angle_from_the_leaving_atom": 89}, {"atoms": "Ge6–F10", "group": "F", "length_ang": 1.843, "bond_order": 0.5, "charge": -0.61, "hydrogen_bonds_accepted": 1, "angle_from_the_leaving_atom": 87}, {"atoms": "Ge6–O12", "group": "OH", "length_ang": 1.87, "bond_order": 0.59, "charge": -0.85, "hydrogen_bonds_accepted": 1, "angle_from_the_leaving_atom": 91}], "other_changing_bonds": [{"atoms": "O5–H20", "length_ang": 1.272, "bond_order": 0.35}, {"atoms": "O11–H20", "length_ang": 1.154, "bond_order": 0.47}, {"atoms": "O11–H22", "length_ang": 1.026, "bond_order": 0.65}, {"atoms": "O12–H22", "length_ang": 1.571, "bond_order": 0.17}]}, {"point": "intermediate 3", "what": "an adduct", "molecules": "GeSiH₅O₅F₄⁻ + 2 H₂O", "free_energy_at_25_C_kJ_per_mol": {"ωB97M-V": -72.6, "PBE0-D3(BJ)": -63.0, "r²SCAN-D4": -83.8, "LC-ωPBE-D3(BJ)": -60.4, "ωB97M-V in C-PCM": -83.9}, "energy_without_thermal_terms_by_ωB97M-V_kJ_per_mol": -160.5, "centre": "Ge6", "centre's_charge": 1.84, "centre's_neighbours": [{"atoms": "Ge6–O5", "group": "OH(Si), which leaves", "length_ang": 2.068, "bond_order": 0.35, "charge": -0.84, "hydrogen_bonds_accepted": 0}, {"atoms": "Ge6–F7", "group": "F", "length_ang": 1.825, "bond_order": 0.53, "charge": -0.61, "hydrogen_bonds_accepted": 0, "angle_from_the_leaving_atom": 84}, {"atoms": "Ge6–F8", "group": "F", "length_ang": 1.837, "bond_order": 0.49, "charge": -0.6, "hydrogen_bonds_accepted": 1, "angle_from_the_leaving_atom": 87}, {"atoms": "Ge6–F9", "group": "F", "length_ang": 1.819, "bond_order": 0.53, "charge": -0.63, "hydrogen_bonds_accepted": 0, "angle_from_the_leaving_atom": 87}, {"atoms": "Ge6–F10", "group": "F", "length_ang": 1.81, "bond_order": 0.54, "charge": -0.62, "hydrogen_bonds_accepted": 0, "angle_from_the_leaving_atom": 175}, {"atoms": "Ge6–O12", "group": "OH", "length_ang": 1.844, "bond_order": 0.63, "charge": -0.86, "hydrogen_bonds_accepted": 1, "angle_from_the_leaving_atom": 89}]}, {"point": "saddle 3", "what": "Between the two ends of its descents, Ge6–O5 breaks.", "unstable_mode_per_cm": "63i", "that_mode_mostly_changes": ["O5–Ge6"], "free_energy_at_25_C_kJ_per_mol": {"ωB97M-V": -54.8, "PBE0-D3(BJ)": -46.6, "r²SCAN-D4": -63.6, "LC-ωPBE-D3(BJ)": -41.8, "ωB97M-V in C-PCM": -64.2}, "energy_without_thermal_terms_by_ωB97M-V_kJ_per_mol": -142.4, "centre": "Ge6", "centre's_charge": 1.89, "centre's_neighbours": [{"atoms": "Ge6–O5", "group": "OH(Si), which leaves", "length_ang": 2.883, "bond_order": 0.07, "charge": -0.92, "hydrogen_bonds_accepted": 0}, {"atoms": "Ge6–F7", "group": "F", "length_ang": 1.821, "bond_order": 0.52, "charge": -0.58, "hydrogen_bonds_accepted": 1, "angle_from_the_leaving_atom": 83}, {"atoms": "Ge6–F8", "group": "F", "length_ang": 1.833, "bond_order": 0.52, "charge": -0.59, "hydrogen_bonds_accepted": 1, "angle_from_the_leaving_atom": 87}, {"atoms": "Ge6–F9", "group": "F", "length_ang": 1.77, "bond_order": 0.6, "charge": -0.59, "hydrogen_bonds_accepted": 0, "angle_from_the_leaving_atom": 174}, {"atoms": "Ge6–F10", "group": "F", "length_ang": 1.778, "bond_order": 0.6, "charge": -0.58, "hydrogen_bonds_accepted": 0, "angle_from_the_leaving_atom": 73}, {"atoms": "Ge6–O13", "group": "OH", "length_ang": 1.801, "bond_order": 0.72, "charge": -0.83, "hydrogen_bonds_accepted": 1, "angle_from_the_leaving_atom": 78}]}, {"point": "the products' complex", "molecules": "GeH₃O₂F₄⁻ + SiH₄O₄ + H₂O", "free_energy_at_25_C_kJ_per_mol": {"ωB97M-V": -83.9, "PBE0-D3(BJ)": -74.6, "r²SCAN-D4": -93.6, "LC-ωPBE-D3(BJ)": -72.4, "ωB97M-V in C-PCM": -94.6}, "energy_without_thermal_terms_by_ωB97M-V_kJ_per_mol": -169.7, "centre": "Ge6", "centre's_charge": 1.85, "centre's_neighbours": [{"atoms": "Ge6–O5", "group": "OH(Si), which leaves", "length_ang": 4.095, "bond_order": 0, "charge": -0.95, "hydrogen_bonds_accepted": 0}, {"atoms": "Ge6–F7", "group": "F", "length_ang": 1.823, "bond_order": 0.53, "charge": -0.63, "hydrogen_bonds_accepted": 0}, {"atoms": "Ge6–F8", "group": "F", "length_ang": 1.816, "bond_order": 0.54, "charge": -0.63, "hydrogen_bonds_accepted": 0}, {"atoms": "Ge6–F9", "group": "F", "length_ang": 1.825, "bond_order": 0.52, "charge": -0.64, "hydrogen_bonds_accepted": 0}, {"atoms": "Ge6–F10", "group": "F", "length_ang": 1.846, "bond_order": 0.48, "charge": -0.6, "hydrogen_bonds_accepted": 1}, {"atoms": "Ge6–O11", "group": "OH", "length_ang": 1.84, "bond_order": 0.62, "charge": -0.86, "hydrogen_bonds_accepted": 1}, {"atoms": "Ge6–O12", "group": "OH₂", "length_ang": 2.019, "bond_order": 0.39, "charge": -0.69, "hydrogen_bonds_accepted": 0}]}], "barrier": {"at_25_C_kJ_per_mol": {"ωB97M-V": 38.0, "PBE0-D3(BJ)": 35.1, "r²SCAN-D4": 37.9, "LC-ωPBE-D3(BJ)": 38.3, "ωB97M-V in C-PCM": 36.4}, "range_over_the_methods_kJ_per_mol": 3.2, "that_range_as_percent_of_ωB97M-V's_barrier": 8, "by_ωB97M-V_it_runs": "from intermediate 2 to saddle 3", "its_parts_by_ωB97M-V_kJ_per_mol": {"energy_in_a_vacuum": -8.5, "the_continuum": 51.8, "zero_point_energy": -3.8, "thermal_enthalpy": 0.3, "minus_T_times_entropy": -1.8}, "the_same_rise_by_the_structures'_B3LYP-D4_kJ_per_mol": 40.1}, "rates": [{"celsius": 25, "barrier_by_ωB97M-V_kJ_per_mol": 38.0, "log10_of_the_rate_per_second_with_1_mol_per_L_of_etchant": {"ωB97M-V": 6.1, "PBE0-D3(BJ)": 6.7, "r²SCAN-D4": 6.2, "LC-ωPBE-D3(BJ)": 6.1, "ωB97M-V in C-PCM": 6.4}}, {"celsius": 80, "barrier_by_ωB97M-V_kJ_per_mol": 37.9, "log10_of_the_rate_per_second_with_1_mol_per_L_of_etchant": {"ωB97M-V": 7.3, "PBE0-D3(BJ)": 7.7, "r²SCAN-D4": 7.3, "LC-ωPBE-D3(BJ)": 7.2, "ωB97M-V in C-PCM": 7.4}}], "another_path": {"mechanism": "associative: the centre takes a new group, and the bond breaks afterwards", "points": ["the reactants' complex", {"point": "held point 2", "what": "No lower saddle was found for this part, in which Ge6–O12 forms and H19 moves from O12 to F10. In its place this is the structure relaxed with Ge6–O12 held apart, from which DFT falls to the bonded side when it's let go.", "force_left_on_that_bond_eV_per_ang": 0.05, "free_energy_at_25_C_kJ_per_mol": {"ωB97M-V": 11.0, "PBE0-D3(BJ)": 6.6, "r²SCAN-D4": -0.4, "LC-ωPBE-D3(BJ)": 15.7, "ωB97M-V in C-PCM": 3.6}, "energy_without_thermal_terms_by_ωB97M-V_kJ_per_mol": -66.2, "note": "By ωB97M-V, with the thermal terms, it lies under a neighbouring minimum, and so is no barrier from that side.", "centre": "Ge6", "centre's_charge": 2.0, "centre's_neighbours": [{"atoms": "Ge6–O5", "group": "O(Si), which leaves", "length_ang": 1.712, "bond_order": 0.85, "charge": -0.96, "hydrogen_bonds_accepted": 0}, {"atoms": "Ge6–F7", "group": "F", "length_ang": 1.727, "bond_order": 0.68, "charge": -0.54, "hydrogen_bonds_accepted": 0, "angle_from_the_leaving_atom": 111}, {"atoms": "Ge6–F8", "group": "F", "length_ang": 1.734, "bond_order": 0.67, "charge": -0.54, "hydrogen_bonds_accepted": 0, "angle_from_the_leaving_atom": 112}, {"atoms": "Ge6–F9", "group": "F", "length_ang": 1.731, "bond_order": 0.68, "charge": -0.54, "hydrogen_bonds_accepted": 0, "angle_from_the_leaving_atom": 115}, {"atoms": "Ge6–O12", "group": "OH₂", "length_ang": 3.458, "bond_order": 0, "charge": -0.8, "hydrogen_bonds_accepted": 1, "angle_from_the_leaving_atom": 79}]}, {"point": "intermediate 4", "what": "an adduct", "molecules": "GeSiH₄O₅F₃⁻ + HF + 2 H₂O", "free_energy_at_25_C_kJ_per_mol": {"ωB97M-V": -63.0, "PBE0-D3(BJ)": -63.8, "r²SCAN-D4": -74.6, "LC-ωPBE-D3(BJ)": -56.9, "ωB97M-V in C-PCM": -74.1}, "energy_without_thermal_terms_by_ωB97M-V_kJ_per_mol": -147.1, "centre": "Ge6", "centre's_charge": 1.87, "centre's_neighbours": [{"atoms": "Ge6–O5", "group": "O(Si), which leaves", "length_ang": 1.772, "bond_order": 0.7, "charge": -0.99, "hydrogen_bonds_accepted": 0}, {"atoms": "Ge6–F7", "group": "F", "length_ang": 1.851, "bond_order": 0.48, "charge": -0.61, "hydrogen_bonds_accepted": 1, "angle_from_the_leaving_atom": 91}, {"atoms": "Ge6–F8", "group": "F", "length_ang": 1.775, "bond_order": 0.61, "charge": -0.58, "hydrogen_bonds_accepted": 0, "angle_from_the_leaving_atom": 114}, {"atoms": "Ge6–F9", "group": "F", "length_ang": 1.832, "bond_order": 0.52, "charge": -0.63, "hydrogen_bonds_accepted": 0, "angle_from_the_leaving_atom": 94}, {"atoms": "Ge6–O12", "group": "OH", "length_ang": 1.8, "bond_order": 0.71, "charge": -0.83, "hydrogen_bonds_accepted": 1, "angle_from_the_leaving_atom": 123}]}, {"point": "saddle 4", "what": "Between the two ends of its descents, Ge6–F10 forms and H19 moves from F10 to O12.", "unstable_mode_per_cm": "65i", "that_mode_mostly_changes": ["Ge6–F10"], "free_energy_at_25_C_kJ_per_mol": {"ωB97M-V": -39.6, "PBE0-D3(BJ)": -31.9, "r²SCAN-D4": -48.3, "LC-ωPBE-D3(BJ)": -28.0, "ωB97M-V in C-PCM": -50.6}, "energy_without_thermal_terms_by_ωB97M-V_kJ_per_mol": -121.3, "centre": "Ge6", "centre's_charge": 1.84, "centre's_neighbours": [{"atoms": "Ge6–O5", "group": "O(Si), which leaves", "length_ang": 1.802, "bond_order": 0.66, "charge": -0.99, "hydrogen_bonds_accepted": 0}, {"atoms": "Ge6–F7", "group": "F", "length_ang": 1.792, "bond_order": 0.58, "charge": -0.59, "hydrogen_bonds_accepted": 0, "angle_from_the_leaving_atom": 147}, {"atoms": "Ge6–F8", "group": "F", "length_ang": 1.845, "bond_order": 0.5, "charge": -0.6, "hydrogen_bonds_accepted": 1, "angle_from_the_leaving_atom": 91}, {"atoms": "Ge6–F9", "group": "F", "length_ang": 1.83, "bond_order": 0.51, "charge": -0.59, "hydrogen_bonds_accepted": 1, "angle_from_the_leaving_atom": 88}, {"atoms": "Ge6–F10", "group": "FH", "length_ang": 2.721, "bond_order": 0.08, "charge": -0.56, "hydrogen_bonds_accepted": 0, "angle_from_the_leaving_atom": 76}, {"atoms": "Ge6–O11", "group": "OH", "length_ang": 1.79, "bond_order": 0.73, "charge": -0.9, "hydrogen_bonds_accepted": 0, "angle_from_the_leaving_atom": 108}], "other_changing_bonds": [{"atoms": "F10–H19", "length_ang": 1.027, "bond_order": 0.54}, {"atoms": "O12–H19", "length_ang": 1.386, "bond_order": 0.28}]}, {"point": "intermediate 5", "what": "an adduct", "molecules": "GeSiH₄O₅F₄²⁻ + H₃O⁺ + H₂O", "free_energy_at_25_C_kJ_per_mol": {"ωB97M-V": -63.5, "PBE0-D3(BJ)": -56.4, "r²SCAN-D4": -78.9, "LC-ωPBE-D3(BJ)": -53.0, "ωB97M-V in C-PCM": -68.3}, "energy_without_thermal_terms_by_ωB97M-V_kJ_per_mol": -156.6, "centre": "Ge6", "centre's_charge": 1.82, "centre's_neighbours": [{"atoms": "Ge6–O5", "group": "O(Si), which leaves", "length_ang": 1.857, "bond_order": 0.57, "charge": -1.01, "hydrogen_bonds_accepted": 0}, {"atoms": "Ge6–F7", "group": "F", "length_ang": 1.839, "bond_order": 0.51, "charge": -0.64, "hydrogen_bonds_accepted": 0, "angle_from_the_leaving_atom": 178}, {"atoms": "Ge6–F8", "group": "F", "length_ang": 1.865, "bond_order": 0.48, "charge": -0.61, "hydrogen_bonds_accepted": 1, "angle_from_the_leaving_atom": 91}, {"atoms": "Ge6–F9", "group": "F", "length_ang": 1.833, "bond_order": 0.51, "charge": -0.64, "hydrogen_bonds_accepted": 0, "angle_from_the_leaving_atom": 92}, {"atoms": "Ge6–F10", "group": "F", "length_ang": 1.906, "bond_order": 0.42, "charge": -0.6, "hydrogen_bonds_accepted": 1, "angle_from_the_leaving_atom": 91}, {"atoms": "Ge6–O12", "group": "OH", "length_ang": 1.859, "bond_order": 0.6, "charge": -0.86, "hydrogen_bonds_accepted": 1, "angle_from_the_leaving_atom": 89}]}, {"point": "saddle 5", "what": "Between the two ends of its descents, H22 moves from O13 to O5.", "unstable_mode_per_cm": "530i", "that_mode_mostly_changes": ["O5–H22", "O13–H22"], "free_energy_at_25_C_kJ_per_mol": {"ωB97M-V": -71.1, "PBE0-D3(BJ)": -64.1, "r²SCAN-D4": -88.3, "LC-ωPBE-D3(BJ)": -61.6, "ωB97M-V in C-PCM": -78.7}, "energy_without_thermal_terms_by_ωB97M-V_kJ_per_mol": -152.2, "note": "By ωB97M-V, with the thermal terms, it lies under a neighbouring minimum, and so is no barrier from that side.", "centre": "Ge6", "centre's_charge": 1.83, "centre's_neighbours": [{"atoms": "Ge6–O5", "group": "O(Si), which leaves", "length_ang": 1.981, "bond_order": 0.42, "charge": -0.91, "hydrogen_bonds_accepted": 1}, {"atoms": "Ge6–F7", "group": "F", "length_ang": 1.862, "bond_order": 0.47, "charge": -0.61, "hydrogen_bonds_accepted": 1, "angle_from_the_leaving_atom": 88}, {"atoms": "Ge6–F8", "group": "F", "length_ang": 1.846, "bond_order": 0.5, "charge": -0.61, "hydrogen_bonds_accepted": 1, "angle_from_the_leaving_atom": 85}, {"atoms": "Ge6–F9", "group": "F", "length_ang": 1.817, "bond_order": 0.52, "charge": -0.63, "hydrogen_bonds_accepted": 0, "angle_from_the_leaving_atom": 89}, {"atoms": "Ge6–F10", "group": "F", "length_ang": 1.823, "bond_order": 0.53, "charge": -0.63, "hydrogen_bonds_accepted": 0, "angle_from_the_leaving_atom": 174}, {"atoms": "Ge6–O12", "group": "OH", "length_ang": 1.844, "bond_order": 0.62, "charge": -0.86, "hydrogen_bonds_accepted": 1, "angle_from_the_leaving_atom": 92}], "other_changing_bonds": [{"atoms": "O5–H22", "length_ang": 1.216, "bond_order": 0.4}, {"atoms": "O13–H22", "length_ang": 1.199, "bond_order": 0.43}]}, "intermediate 3", "saddle 3", "the products' complex"], "barrier_at_25_C_kJ_per_mol": {"ωB97M-V": 38.0, "PBE0-D3(BJ)": 35.1, "r²SCAN-D4": 37.9, "LC-ωPBE-D3(BJ)": 38.3, "ωB97M-V in C-PCM": 36.0}}, "other_minima": [{"point": "intermediate 6", "what": "an adduct", "molecules": "GeSiH₆O₆F₃⁻ + HF + H₂O", "free_energy_at_25_C_kJ_per_mol": {"ωB97M-V": -69.0, "PBE0-D3(BJ)": -61.6, "r²SCAN-D4": -80.1, "LC-ωPBE-D3(BJ)": -59.1, "ωB97M-V in C-PCM": -78.2}, "energy_without_thermal_terms_by_ωB97M-V_kJ_per_mol": -157.8, "centre": "Ge6", "centre's_charge": 1.82, "centre's_neighbours": [{"atoms": "Ge6–O5", "group": "O(Si), which leaves", "length_ang": 1.829, "bond_order": 0.61, "charge": -1.01, "hydrogen_bonds_accepted": 0}, {"atoms": "Ge6–F7", "group": "F", "length_ang": 1.813, "bond_order": 0.54, "charge": -0.63, "hydrogen_bonds_accepted": 0, "angle_from_the_leaving_atom": 94}, {"atoms": "Ge6–F8", "group": "F", "length_ang": 1.85, "bond_order": 0.49, "charge": -0.6, "hydrogen_bonds_accepted": 1, "angle_from_the_leaving_atom": 93}, {"atoms": "Ge6–F9", "group": "F", "length_ang": 1.827, "bond_order": 0.52, "charge": -0.63, "hydrogen_bonds_accepted": 0, "angle_from_the_leaving_atom": 176}, {"atoms": "Ge6–O11", "group": "OH", "length_ang": 1.873, "bond_order": 0.56, "charge": -0.79, "hydrogen_bonds_accepted": 1, "angle_from_the_leaving_atom": 90}, {"atoms": "Ge6–O12", "group": "OH₂", "length_ang": 2.057, "bond_order": 0.36, "charge": -0.69, "hydrogen_bonds_accepted": 0, "angle_from_the_leaving_atom": 91}]}], "net_reaction": {"about": "That bond's reaction with the neutral reagent, between separate molecules in the continuum with no explicit water, each at 1 mol/L but for water, which is pure. Against eight measured equilibria, ωB97M-V's net reactions are 28 kJ/mol (109%) too favourable for the four in which HF replaces a borate's OH, and 6 (47%) off on average for the rest. Against the NBS tables (Wagman et al., J. Phys. Chem. Ref. Data 11, Suppl. 2, 1982), ωB97M-V in SMD hydrates a lone HF 14 kJ/mol (43%) too weakly, and a water 4 kJ/mol (16%) too strongly, which by itself makes the side with HF too high.", "smiles": "F + O[Si](O)(O)[O][Ge]([F])([F])[F] >> O[Si](O)(O)O + [F][Ge]([F])([F])[F]", "free_energy_at_25_C_kJ_per_mol": {"ωB97M-V": -5.7, "PBE0-D3(BJ)": -4.8, "r²SCAN-D4": -9.0, "LC-ωPBE-D3(BJ)": -3.4, "CCSD(T)": -2.5, "ωB97M-V in C-PCM": 2.8}, "energy_without_thermal_terms_by_ωB97M-V_kJ_per_mol": 3.2}, "other_saddles_or_held_points": {"about": "These are the structures' own B3LYP-D4 energies, with no thermal terms, above the reactants' complex. None is on the paths above.", "list": [{"between": ["intermediate 5", "intermediate 2"], "is_a_saddle": true, "energy_kJ_per_mol": -82.6, "changing_bonds_ang": ["O–H 1.21", "O–H 1.03", "O–H 1.51", "O–H 1.21"]}, {"between": ["intermediate 4", "an adduct"], "is_a_saddle": true, "energy_kJ_per_mol": -52.4, "changing_bonds_ang": ["F–H 1.46", "O–H 1.17", "O–H 1.25", "O–H 1.03"]}, {"between": ["intermediate 4", "intermediate 2"], "is_a_saddle": true, "energy_kJ_per_mol": -48.6, "changing_bonds_ang": ["Ge–F 2.92", "F–H 1.24", "O–H 1.12"]}, {"between": ["intermediate 6", "intermediate 4"], "is_a_saddle": true, "energy_kJ_per_mol": -48.5, "changing_bonds_ang": ["Ge–O 2.87"]}, {"between": ["an adduct", "an adduct"], "is_a_saddle": true, "energy_kJ_per_mol": -41.5, "changing_bonds_ang": ["Ge–O 2.99"]}, {"between": ["intermediate 4", "intermediate 3"], "is_a_saddle": true, "energy_kJ_per_mol": -37.7, "changing_bonds_ang": ["Ge–F 2.61", "F–H 1.02", "O–H 1.41"]}, {"between": ["the reactants' complex", "an adduct"], "is_a_saddle": false, "energy_kJ_per_mol": 1.5, "changing_bonds_ang": ["Ge–O 3.46"]}]}, "starts_in_the_search": 8657, "series": ["MF₃–OSi(OH)₃, in which what changes is the element M", "GeF₃–OSi(OH)₃ with each etchant"], "structures_ang": {"the separate cluster": ["O -0.431 0.231 -1.640", "Si -0.932 0.560 -0.124", "O -2.371 -0.083 0.269", "O -1.135 2.136 0.207", "O 0.266 -0.069 0.822", "Ge 1.712 -0.985 0.685", "F 2.953 -0.177 -0.208", "F 1.483 -2.523 -0.072", "F 2.355 -1.295 2.256", "H -0.976 0.481 -2.401", "H -2.523 -1.032 0.142", "H -0.402 2.755 0.065"], "the reactants' complex": ["O 1.613 0.776 1.066", "Si 1.135 -0.748 1.305", "O 2.381 -1.667 1.824", "O -0.136 -0.902 2.300", "O 0.705 -1.454 -0.143", "Ge 1.153 -1.442 -1.794", "F 1.647 0.109 -2.395", "F -0.169 -1.948 -2.784", "F 2.455 -2.523 -2.155", "F -0.174 2.493 0.748", "O -2.494 -0.214 -0.880", "O -0.819 1.798 -1.681", "O -2.024 0.857 1.670", "H 0.909 1.506 0.943", "H 2.844 -1.414 2.636", "H -0.903 -0.273 2.140", "H -1.857 0.446 -1.255", "H -1.999 -1.047 -0.853", "H -0.540 2.108 -0.774", "H 0.002 1.517 -2.113", "H -2.332 0.456 0.824", "H -1.398 1.569 1.371"], "held point 1": ["O -2.577 -2.263 1.254", "Si -1.179 -1.454 1.011", "O -0.472 -1.437 2.465", "O -0.347 -2.127 -0.201", "O -1.486 0.140 0.610", "Ge -1.755 1.134 -0.759", "F -3.187 2.084 -0.542", "F -0.502 2.295 -1.021", "F -1.994 0.280 -2.246", "F 1.106 -0.517 -1.421", "O 1.038 0.935 -3.601", "O 1.610 0.153 2.824", "O 2.307 0.940 0.341", "H -3.082 -2.558 0.482", "H 0.313 -0.832 2.616", "H 0.274 -1.516 -0.732", "H 0.531 1.726 -3.367", "H 1.039 0.389 -2.772", "H 1.357 0.956 3.305", "H 1.884 0.465 1.919", "H 3.258 0.837 0.186", "H 1.863 0.371 -0.351"], "intermediate 1": ["O 0.410 2.252 -1.437", "Si -0.862 1.335 -1.006", "O -2.148 2.325 -1.235", "O -1.060 -0.004 -1.918", "O -0.652 0.894 0.562", "Ge -1.505 -0.160 1.693", "F 0.065 -0.548 2.556", "F -2.123 0.518 3.204", "F -1.699 -1.907 1.405", "F -3.124 0.108 0.915", "O 2.016 -1.068 0.690", "O 0.067 -2.230 -0.914", "O 2.767 1.158 -0.757", "H 1.310 1.881 -1.222", "H -3.024 1.955 -1.053", "H -0.635 -0.846 -1.595", "H 2.729 -1.617 1.052", "H 1.425 -0.866 1.447", "H -0.582 -2.475 -0.232", "H 0.830 -1.886 -0.394", "H 3.253 0.827 -1.528", "H 2.542 0.352 -0.232"], "saddle 1": ["O 0.346 0.662 2.307", "Si -0.041 1.589 1.028", "O 0.631 3.071 1.218", "O -1.667 1.806 0.992", "O 0.490 0.860 -0.334", "Ge -0.049 0.732 -2.024", "F 1.043 -0.715 -2.241", "F 0.948 1.755 -3.062", "F -1.314 2.029 -1.784", "F -1.214 -0.099 -3.078", "O 2.023 -2.222 -0.167", "O -1.919 -1.112 -0.288", "O 0.001 -1.911 1.598", "H 1.700 -1.695 -0.929", "H 1.597 3.145 1.228", "H -2.011 2.114 0.135", "H 2.150 -3.117 -0.516", "H 0.766 -2.125 0.999", "H -2.322 -0.333 0.125", "H -1.315 -1.465 0.401", "H -0.081 -2.653 2.216", "H 0.236 -0.316 2.175"], "intermediate 2": ["O 0.153 0.109 -2.958", "Si 0.967 -0.560 -1.691", "O 2.521 -0.843 -2.148", "O 0.411 -2.060 -1.351", "O 0.863 0.405 -0.399", "Ge -0.100 1.845 0.174", "F 1.292 2.997 0.121", "F -1.231 3.130 0.790", "F -0.613 2.291 -1.540", "F 0.265 1.399 1.923", "O 0.522 -1.164 2.767", "O -1.213 -1.820 0.842", "O -1.735 0.658 0.240", "H -0.262 0.965 -2.725", "H 2.999 -0.116 -2.573", "H -0.227 -2.115 -0.600", "H -0.589 -1.719 1.613", "H 0.528 -0.220 2.492", "H -2.444 1.023 0.795", "H -1.929 -2.408 1.129", "H 1.419 -1.486 2.588", "H -1.596 -0.310 0.511"], "saddle 2": ["O -1.452 1.745 2.108", "Si -0.861 0.312 1.579", "O -2.168 -0.676 1.617", "O 0.337 -0.154 2.575", "O -0.302 0.461 0.037", "Ge -0.237 -0.841 -1.423", "F -2.015 -0.570 -1.750", "F -0.174 -2.144 -2.699", "F 1.550 -1.110 -1.043", "F -0.664 -2.117 -0.164", "O 0.544 2.438 -1.031", "O 0.264 0.501 -2.624", "O 2.393 -1.469 1.479", "H -0.839 2.374 2.516", "H -2.045 -1.475 1.072", "H 1.106 -0.665 2.198", "H 2.138 -1.406 0.530", "H 2.369 -2.417 1.684", "H -0.126 3.138 -1.119", "H 0.118 1.587 -0.378", "H -0.437 0.623 -3.283", "H 0.502 1.865 -1.881"], "intermediate 3": ["O 2.175 0.080 1.160", "Si 1.678 -0.348 -0.324", "O 2.671 0.160 -1.515", "O 1.582 -1.946 -0.568", "O 0.171 0.368 -0.496", "Ge -1.197 1.082 0.880", "F -2.425 0.397 -0.283", "F -1.111 -0.562 1.695", "F -1.187 2.639 -0.061", "F -2.509 1.645 1.994", "O -0.469 -3.022 0.774", "O 0.202 1.623 1.953", "O -1.105 0.186 -2.722", "H -0.265 0.308 -1.417", "H 2.972 1.081 -1.505", "H 0.867 -2.434 -0.074", "H -0.211 -3.574 1.529", "H -0.807 -2.189 1.169", "H 1.542 0.705 1.619", "H -1.019 0.967 -3.293", "H -1.969 0.284 -2.282", "H 0.412 2.551 1.768"], "saddle 3": ["O 1.815 -0.632 -1.291", "Si 0.422 0.038 -1.827", "O 0.894 1.122 -2.966", "O -0.576 -1.033 -2.540", "O -0.374 0.721 -0.568", "Ge -0.060 -0.507 2.022", "F -0.292 -2.051 1.086", "F 0.110 1.190 2.691", "F -0.040 -1.293 3.607", "F -1.792 -0.174 1.795", "O -2.106 -2.513 -0.886", "O 0.350 3.009 0.628", "O 1.634 -0.458 1.412", "H 1.881 -0.655 -0.305", "H 0.216 1.493 -3.549", "H -1.170 -1.585 -1.965", "H -1.571 -2.390 -0.075", "H -2.954 -2.082 -0.696", "H 1.272 3.267 0.477", "H 0.351 2.557 1.496", "H 2.064 0.370 1.680", "H -0.074 1.606 -0.227"], "the products' complex": ["O -2.703 -1.387 2.659", "Si -1.700 -0.831 1.495", "O -1.256 -2.140 0.589", "O -2.510 0.267 0.595", "O -0.338 -0.240 2.145", "Ge 0.946 1.844 -1.138", "F 0.768 2.227 -2.911", "F 0.160 3.412 -0.670", "F 2.610 2.594 -1.150", "F -0.695 1.002 -1.198", "O 1.175 1.220 0.578", "O 1.774 0.129 -1.810", "O 1.209 -2.107 -0.643", "H -3.144 -0.752 3.243", "H -1.927 -2.582 0.046", "H -1.960 0.676 -0.112", "H 1.609 -0.013 -2.757", "H 2.023 1.515 0.942", "H 1.854 -2.292 0.057", "H 1.521 -0.733 -1.324", "H 0.329 -2.133 -0.197", "H 0.254 0.322 1.561"], "held point 2": ["O 2.119 0.646 -0.233", "Si 1.051 0.804 -1.437", "O 1.510 1.976 -2.475", "O 0.829 -0.517 -2.346", "O -0.437 1.200 -0.782", "Ge -1.104 2.205 0.434", "F -2.597 1.572 1.029", "F -1.493 3.781 -0.175", "F -0.082 2.481 1.803", "F 1.727 -1.359 1.208", "O 0.454 -2.606 -0.749", "O -0.581 -0.720 2.205", "O -2.054 -1.720 0.136", "H 2.002 -0.150 0.394", "H 1.682 2.869 -2.139", "H 0.686 -1.370 -1.837", "H 0.978 -2.248 0.016", "H -0.479 -2.423 -0.493", "H 0.332 -0.980 1.895", "H -0.700 -1.152 3.063", "H -1.600 -1.324 0.923", "H -2.244 -0.964 -0.440"], "intermediate 4": ["O 2.032 -1.671 2.323", "Si 0.868 -1.084 1.331", "O 0.398 -2.290 0.333", "O -0.399 -0.535 2.207", "O 1.570 0.150 0.541", "Ge 1.626 0.898 -1.064", "F 0.679 2.370 -0.464", "F 3.011 1.985 -1.296", "F 2.617 -0.455 -1.800", "F -2.099 -2.068 -0.621", "O -1.463 1.678 1.022", "O 0.334 0.661 -2.294", "O -2.117 0.237 -1.193", "H 1.831 -2.450 2.862", "H -0.520 -2.263 -0.022", "H -0.843 0.286 1.881", "H -1.968 2.384 1.454", "H -2.042 0.770 -0.361", "H 0.568 -0.080 -2.878", "H -0.698 2.107 0.577", "H -2.125 -1.034 -0.875", "H -1.259 0.406 -1.663"], "saddle 4": ["O -0.354 2.469 1.870", "Si -0.826 1.541 0.605", "O -2.080 0.575 1.069", "O -1.263 2.610 -0.553", "O 0.316 0.521 0.096", "Ge 1.386 0.246 -1.327", "F 1.674 -0.669 -2.840", "F 0.375 1.402 -2.350", "F 2.100 -1.186 -0.439", "F -0.721 -1.425 -1.745", "O 2.836 1.277 -1.133", "O -1.617 -2.042 0.408", "O 0.774 -2.412 1.618", "H -0.217 2.043 2.729", "H -2.828 0.953 1.555", "H -0.856 2.415 -1.420", "H 2.720 2.131 -1.577", "H 1.093 -3.326 1.673", "H -1.120 -1.700 -0.839", "H -1.912 -1.171 0.762", "H 1.315 -1.993 0.914", "H -0.794 -2.257 0.925"], "intermediate 5": ["O -3.167 -0.044 0.878", "Si -1.813 0.638 0.253", "O -1.899 0.287 -1.367", "O -1.861 2.257 0.519", "O -0.446 -0.007 0.778", "Ge 1.269 0.569 1.197", "F 2.974 1.165 1.544", "F 0.684 2.332 1.362", "F 0.980 0.343 2.993", "F 1.596 1.002 -0.630", "O 0.998 -2.542 -1.102", "O 1.890 -1.166 0.954", "O 0.417 -0.444 -2.327", "H -3.408 0.174 1.791", "H -2.666 0.567 -1.891", "H -0.990 2.592 0.825", "H 0.604 -1.389 -1.885", "H 0.956 0.186 -1.744", "H 0.219 -3.044 -0.815", "H 2.854 -1.187 1.048", "H -0.537 -0.208 -2.104", "H 1.346 -2.078 -0.277"], "saddle 5": ["O -2.940 -1.111 0.484", "Si -1.787 -0.213 1.211", "O -2.554 1.208 1.479", "O -1.274 -0.937 2.584", "O -0.479 -0.012 0.227", "Ge 1.203 0.899 0.744", "F 1.307 -0.250 2.206", "F 0.121 1.986 1.770", "F 0.999 2.004 -0.684", "F 2.648 1.837 1.343", "O 1.692 -0.551 -2.854", "O 2.219 -0.257 -0.273", "O -0.778 -0.381 -2.140", "H -2.792 -2.061 0.366", "H -1.935 1.926 1.699", "H -0.306 -0.846 2.722", "H 1.959 -1.436 -3.149", "H 0.160 -0.463 -2.534", "H 1.985 -0.483 -1.900", "H 2.371 -1.082 0.212", "H -1.189 0.401 -2.545", "H -0.632 -0.179 -0.967"], "intermediate 6": ["O 1.901 1.168 2.690", "Si 0.993 1.233 1.321", "O -0.075 2.482 1.446", "O 2.114 1.524 0.166", "O 0.196 -0.142 1.033", "Ge -1.467 -0.695 0.510", "F -1.856 -1.430 2.120", "F -2.244 0.918 0.977", "F -3.092 -1.214 -0.146", "F 1.439 -2.350 -1.226", "O -0.708 -2.251 -0.204", "O -1.218 0.196 -1.327", "O 1.308 0.178 -2.083", "H 1.437 1.205 3.539", "H -1.002 2.196 1.321", "H 1.925 1.126 -0.716", "H 0.489 -2.305 -0.771", "H -1.358 -2.755 -0.719", "H -0.272 0.234 -1.670", "H -1.564 1.105 -1.348", "H 1.510 -0.771 -1.909", "H 1.545 0.351 -3.007"]}, "run_times": ["search by a learned potential (OrbMol-v2) plus a model of solvation, 3 runs (10 to 22 atoms): 94 to 1,038 s each on 16 vCPUs (Intel Xeon).", "convergence of saddles, with the descents to their ends, by B3LYP-D4 in C-PCM water, in PySCF, 14 runs (22 atoms): 257 to 746 s each on 8 vCPUs (AMD EPYC, Intel Xeon).", "relaxation of the lowest candidates by B3LYP-D4 in C-PCM water, in PySCF, 9 runs (12 to 22 atoms): 59 to 475 s each on 8 vCPUs (AMD EPYC, Intel Xeon).", "vibrations by B3LYP-D4 in C-PCM water, in PySCF, 16 runs (12 to 22 atoms): 109 to 1,046 s each on 16 vCPUs (AMD EPYC, Intel Xeon).", "def2-TZVPD single points in PySCF, in four functionals in SMD water, and in ωB97M-V also in C-PCM and a vacuum, 22 runs (2 to 22 atoms): 11 to 1,665 s each on 4 vCPUs (AMD EPYC, Intel Xeon).", "relaxation of the lowest candidates by B3LYP-D4 in C-PCM water, in PySCF, 4 runs (2 to 10 atoms): 12 to 149 s each on 4 vCPUs (AMD EPYC, Intel Xeon).", "vibrations by B3LYP-D4 in C-PCM water, in PySCF, 4 runs (2 to 10 atoms): 7 to 75 s each on 4 vCPUs (AMD EPYC, Intel Xeon).", "search by a learned potential (OrbMol-v2) plus a model of solvation, 3 runs (2 to 9 atoms): 11 to 208 s each on 4 vCPUs (AMD EPYC)."]}